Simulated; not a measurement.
{"reaction": "V(NtBu)H3 → V(NtBu)H2 + H", "what": "Loss of H from (tert-butylimido)trihydridovanadium as a radical, in the gas", "ligands": {"NtBu": "tert-butylimido"}, "about": "Each species is calculated as one uncharged molecule in vacuum, in its lowest form found, whatever its form in a real solid, liquid or vapour. Molecules are chosen to fill series, and some have never been made.", "series": ["Loss of H from M(NtBu)H3 as a radical, in the gas", "Loss of X from V(NtBu)X3 as a radical, in the gas"], "method": {"program": "The DFT code, in Gaussian basis sets, with all electrons and scalar relativity (X2C).", "structures": "Shapes, conformers and spins were searched with the learned potential OrbMol-v2. The lowest few of each spin were then relaxed in PBE0-D3(BJ), which also gave the harmonic vibrations. That used x2c-TZVPPall on C and H, and the energies' basis on other atoms.", "energies": "Single points on those structures, each with a search for lower electronic states, in x2c-TZVPPall (quadruple zeta from K on) with added diffuse functions, and with no counterpoise correction. Open shells are unrestricted, and so is a singlet where that lowers it. Each species has the spin that is lowest in ωB97M-V, which is the main method. ωB97M(2) is a double hybrid. Its second-order term can fail badly for a partly filled d shell, above all in the first row.", "CCSD(T)": "On restricted Hartree–Fock orbitals, in x2c-TZVPPall, plus MP2's change on going to x2c-QZVPPall with added diffuse functions. Hf to Hg instead have cc-pwCVTZ-PP and cc-pwCVQZ-PP, with core potentials. The valence is correlated, with any shells just under it, and the rest is frozen. It isn't extrapolated to a complete basis.", "thermal_terms": "An ideal gas at 1 bar, of rigid rotors with PBE0-D3(BJ)'s unscaled harmonic vibrations. The entropy of modes under about 100 cm⁻¹ is damped by Grimme's formula. Only one conformer counts, so entropies and free energies of floppy molecules are rough. All the methods share these terms, and the spin–orbit shift.", "charges_and_bond_orders": "Intrinsic charges and spin populations come from the DFT code's own form of intrinsic atomic orbitals, and bond orders are Wiberg–Mayer indices in similar orbitals.", "spin_orbit_coupling": "Only degenerate radicals' first-order lowering is counted, from their PBE0 orbitals, or for a free atom from the DFT code's built-in PBE atom."}, "check_against_measurements": "This reaction counts as unchecked, as the check had too few cases like it. On 30 measured transition metals' bond enthalpies (nearly all to F, Cl or methyl, and none of them to Zr or Hf), ωB97M-V is off by a mean of 18 kJ/mol (4.8%), and passes the marks that were set beforehand.", "check_of_the_search": "Of 139 random reactions that were searched again, with 2.5 times the effort and other random starts, 0 of 263 species and 2 of 32 saddles came out over 4 kJ/mol lower. The largest fall in a barrier was 41 kJ/mol (13%). The reaction enthalpies moved by a mean of 0.1 kJ/mol (0.04%). That leaves out 1 whose repeat hadn't ended.", "products_less_reactants": {"enthalpy_at_298_K_kJ_per_mol": {"ωB97M-V": 219.7, "PBE0-D3(BJ)": 212.5, "r²SCAN-D4": 238.7, "ωB97M(2)": 253.2, "CCSD(T)": 239.4}, "agreement": "The 5 values agree on its sign. They span 41 kJ/mol, or 19% of ωB97M-V's.", "its_parts_kJ_per_mol": {"ωB97M-V electronic energy": 235.6, "spin–orbit shift": 0.0, "PBE0-D3(BJ) zero-point energy": -21.7, "heating to 298 K": 5.8}, "PBE0-D3(BJ)_entropy_at_298_K_J_per_mol_K": 127, "ωB97M-V_Gibbs_energy_at_1_bar_kJ_per_mol": {"298 K": 182, "500 K": 155, "700 K": 128}, "D3(BJ)_dispersion's_part_of_PBE0's_value_kJ_per_mol": 2.2}, "the_broken_bond_in_PBE0-D3(BJ)": {"ligand": "H", "distances_Å": {"V–H": 1.64}, "bond_order": 0.86, "relaxed_force_constant_N_per_m": 187, "ligand's_intrinsic_charge_e": -0.29, "ligand's_Bader_charge_e": -0.42, "electronic_energy_to_part_the_unrelaxed_fragments_kJ_per_mol": 233, "their_relaxation_afterwards_kJ_per_mol": {"the rest": -4, "the ligand": 0}}, "ceilings_on_the_rate": {"method": "A rough ceiling, as no path was searched: the equilibrium constant, times the rate at which the two products would rejoin if every collision of hard spheres 5 Å across did so, and at most kT/h. A barrier to rejoining, a change of spin or the need to line up makes the real rate lower, perhaps by powers of ten. It's the forward rate alone, in the high-pressure limit, so a small molecule at a reactor's pressure can be far slower, and a surface far faster. The rates aren't checked against measurements, and an error of 10 kJ/mol changes one 8-fold at 300 °C. The methods share their entropies, whose error can be tenfold too, and isn't in the spread.", "200 °C": {"log10_of_the_rate_per_s": {"ωB97M-V": -6.9, "PBE0-D3(BJ)": -6.2, "r²SCAN-D4": -9.1, "ωB97M(2)": -10.6, "CCSD(T)": -9.1}, "spread_across_methods_in_powers_of_ten": 4.5, "in_ωB97M-V": {"set_by": "the products' parting", "ΔH_kJ_per_mol": 222, "log10_of_the_prefactor_of_exp(−ΔH/RT)_per_s": 17.5}}, "300 °C": {"log10_of_the_rate_per_s": {"ωB97M-V": -2.7, "PBE0-D3(BJ)": -2.1, "r²SCAN-D4": -4.4, "ωB97M(2)": -5.8, "CCSD(T)": -4.5}, "spread_across_methods_in_powers_of_ten": 3.7, "in_ωB97M-V": {"set_by": "the products' parting", "ΔH_kJ_per_mol": 223, "log10_of_the_prefactor_of_exp(−ΔH/RT)_per_s": 17.6}}, "400 °C": {"log10_of_the_rate_per_s": {"ωB97M-V": 0.3, "PBE0-D3(BJ)": 0.8, "r²SCAN-D4": -1.2, "ωB97M(2)": -2.3, "CCSD(T)": -1.2}, "spread_across_methods_in_powers_of_ten": 3.2, "in_ωB97M-V": {"set_by": "the products' parting", "ΔH_kJ_per_mol": 223, "log10_of_the_prefactor_of_exp(−ΔH/RT)_per_s": 17.6}}}, "species": [{"species": "V(NtBu)H3", "name": "(tert-butylimido)trihydridovanadium", "formula": "C4H12NV", "spin": "singlet", "starts_relaxed": {"by the learned potential": 24, "by DFT, until clearly higher": 2}, "in_PBE0-D3(BJ)": {"bonds_to_the_centre": [{"ligand": "NtBu", "count": 1, "distances_Å": {"V–N": 1.585}, "bond_order": 2.29, "relaxed_force_constant_N_per_m": 815, "ligand's_intrinsic_charge_e": -0.11}, {"ligand": "H", "count": 3, "distances_Å": {"V–H": 1.64}, "bond_order": 0.86, "relaxed_force_constant_N_per_m": 187, "ligand's_intrinsic_charge_e": -0.29}], "angles_degrees": {"H–V–H": [117], "H–V–N": [99]}, "centre's_charge_e": {"intrinsic": 0.97, "Bader": 1.74}, "dipole_moment_D": 1.39, "highest_filled_level_eV": -8.15, "orbital_gap_eV": 5.98, "zero_point_energy_kJ_per_mol": 384.0, "entropy_at_298_K_J_per_mol_K": 376, "strongest_harmonic_infrared_bands_[cm⁻¹,km/mol]": [[710, 235], [1343, 236], [1814, 694], [1832, 234], [3054, 54]], "atoms_Å": "V 0.000 0.000 0.000; C -0.770 -0.867 3.604; C -0.378 0.461 2.961; C -1.483 1.498 3.145; C 0.942 0.970 3.536; N -0.198 0.242 1.554; H 0.010 -1.612 3.447; H -1.699 -1.241 3.172; H -0.913 -0.731 4.677; H -2.417 1.141 2.710; H -1.642 1.685 4.209; H -1.211 2.436 2.661; H 1.232 1.905 3.055; H 0.835 1.146 4.608; H 1.735 0.238 3.378; H 1.201 -1.115 0.056; H -1.504 -0.529 -0.381; H 0.403 1.522 -0.457"}}, {"species": "V(NtBu)H2", "name": "(tert-butylimido)dihydridovanadium", "formula": "C4H11NV", "spin": "doublet", "⟨S²⟩_in_ωB97M-V": 0.789, "starts_relaxed": {"by the learned potential": 32, "by DFT, until clearly higher": 2}, "in_PBE0-D3(BJ)": {"bonds_to_the_centre": [{"ligand": "NtBu", "count": 1, "distances_Å": {"V–N": 1.606}, "bond_order": 2.23, "relaxed_force_constant_N_per_m": 726, "ligand's_intrinsic_charge_e": -0.23}, {"ligand": "H", "count": 2, "distances_Å": {"V–H": 1.663}, "bond_order": 0.83, "relaxed_force_constant_N_per_m": 169, "ligand's_intrinsic_charge_e": -0.34}], "angles_degrees": {"H–V–H": [115], "H–V–N": [102]}, "centre's_charge_e": {"intrinsic": 0.9, "Bader": 1.54}, "centre's_intrinsic_spin_population": 1.37, "dipole_moment_D": 2.45, "highest_filled_level_eV": -6.63, "orbital_gap_eV": 4.69, "zero_point_energy_kJ_per_mol": 362.3, "entropy_at_298_K_J_per_mol_K": 389, "strongest_harmonic_infrared_bands_[cm⁻¹,km/mol]": [[531, 161], [681, 105], [1317, 233], [1734, 410], [1757, 311]], "atoms_Å": "V 0.000 0.000 0.000; C 0.276 -2.439 2.774; C -0.777 -2.408 1.669; C -0.716 -3.689 0.838; C -2.171 -2.227 2.268; N -0.503 -1.293 0.810; H 1.272 -2.545 2.344; H 0.092 -3.280 3.446; H 0.247 -1.515 3.351; H -0.919 -4.556 1.469; H 0.273 -3.804 0.393; H -1.456 -3.662 0.037; H -2.924 -2.187 1.479; H -2.407 -3.063 2.930; H -2.220 -1.301 2.842; H -0.084 1.189 1.160; H 1.542 -0.445 -0.435"}}, {"species": "H", "name": "hydrogen atom", "formula": "H", "smiles": "[H]", "spin": "doublet", "⟨S²⟩_in_ωB97M-V": 0.75}], "run_times": ["search over shapes, conformers and spins, with the learned potential OrbMol-v2, 2 runs (17 to 18 atoms): 102 to 114 s each on 4 vCPUs (AMD EPYC).", "PBE0-D3(BJ) relaxations and vibrations, in the DFT code, 2 runs (17 to 18 atoms): 210 to 415 s each on 8 vCPUs (AMD EPYC).", "single points in four functionals, with PBE0's charges and bond orders, in the DFT code, 2 runs (17 to 18 atoms): 176 to 189 s each on 8 vCPUs (AMD EPYC).", "PBE0-D3(BJ) relaxations and vibrations, in the DFT code (1 atoms): 4 s on 4 vCPUs (Intel Xeon).", "single points in four functionals, with PBE0's charges and bond orders, in the DFT code (1 atoms): 7 s on 4 vCPUs (Intel Xeon).", "CCSD(T) in a triple-zeta basis, and MP2 in a quadruple-zeta one, in the DFT code (18 atoms): 269 s on 16 vCPUs (AMD EPYC).", "CCSD(T) in a triple-zeta basis, and MP2 in a quadruple-zeta one, in the DFT code, in which at least one calculation stopped for want of memory (17 atoms): 355 s on 16 vCPUs (AMD EPYC).", "CCSD(T) in a triple-zeta basis, and MP2 in a quadruple-zeta one, in the DFT code (17 atoms): 988 s on 32 vCPUs (AMD EPYC).", "CCSD(T) in a triple-zeta basis, and MP2 in a quadruple-zeta one, in the DFT code (1 atoms): 2 s on 4 vCPUs (AMD EPYC).", "PBE0-D3(BJ) single points of the two unrelaxed fragments, in the DFT code (17 atoms): 20 s on 4 vCPUs (AMD EPYC)."]}